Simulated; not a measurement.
{"formula": "W2NiIr9", "space_group": "P4/mmm", "property": "Mössbauer parameters", "of": {"nucleus": "193Ir"}, "method": {"name": "r²SCAN", "program": "dft", "known_error": "These runs use the DFT code's usual PAW data, as the ground state did."}, "notes": ["The hyperfine field rests on the calculated magnetic order, leaves out its orbital and dipolar parts, which can be as large, and isn't given as a value. It has hardly been tested at this nucleus, and may be several times off.", "Spin–orbit coupling is left out, which can move the gradients at and beside W and Ir. In our tests it moved some heavy elements' by next to nothing, and Bi's in Bi₂Se₃ by over half.", "The gradients are those of the magnetic state, whose order, uneven filling of the orbitals or slight distortion can give a site a gradient or an asymmetry that the structure's symmetry forbids.", "A range runs over a site's atoms, which the magnetic state makes differ."], "caution": "Some of these results are doubtful; see the notes after them.", "structure": {"cell": {"a": 3.852, "c": 11.478}, "sites": [["W", "2g", 0, 0, 0.3245], ["Ni", "1a", 0, 0, 0], ["Ir", "1c", 0.5, 0.5, 0], ["Ir", "2e", 0, 0.5, 0.5], ["Ir", "2h", 0.5, 0.5, 0.3335], ["Ir", "4i", 0, 0.5, 0.1674]], "relaxed_in": "r²SCAN", "starting_structure": "a calculated one from the Alexandria database"}, "values": {"sites": {"Ir1": {"isomer_shift_mm_per_s": 0.08, "quadrupole_splitting_mm_per_s": -1.09, "Vzz_1e21_V_per_m2": -7.04, "asymmetry": 0.03, "Vzz_axis": "along c", "contact_hyperfine_field_T": null}, "Ir2": {"isomer_shift_mm_per_s": 0.36, "quadrupole_splitting_mm_per_s": 0.29, "Vzz_1e21_V_per_m2": 1.75, "asymmetry": {"from": 0.59, "to": 0.73}, "Vzz_axis": "at right angles to c", "contact_hyperfine_field_T": null}, "Ir3": {"isomer_shift_mm_per_s": 0.55, "quadrupole_splitting_mm_per_s": -0.21, "Vzz_1e21_V_per_m2": -1.38, "asymmetry": 0.01, "Vzz_axis": "along c", "contact_hyperfine_field_T": null}, "Ir4": {"isomer_shift_mm_per_s": 0.44, "quadrupole_splitting_mm_per_s": {"from": -0.5, "to": -0.47}, "Vzz_1e21_V_per_m2": {"from": -3.02, "to": -2.79}, "asymmetry": {"from": 0.7, "to": 0.79}, "Vzz_axis": "at right angles to c", "contact_hyperfine_field_T": null}}, "mean_isomer_shift_mm_per_s": 0.41}, "ground_state": {"method": "r²SCAN", "program": "dft", "energy_above_hull_meV_per_atom": 14, "magnetic_order": "antiferromagnetic"}, "notes_on_the_results": {"notes": ["The parameters are for atoms at rest. Velocities are for the γ ray of 73 keV. The splitting has the sign of eQVzz, for the ground level's tabulated quadrupole moment Q of +751 mb (Stone, IAEA, INDC(NDS)-0833, 2021). A site's number counts its element's sites in the structure's order.", "At Ir1 the calculation gives a contact hyperfine field of zero.", "At Ir2, a coarser mesh of k-points changes the quadrupole splitting by 0.05 mm/s.", "At Ir2 the calculation gives a contact hyperfine field of zero.", "At Ir3, a coarser mesh of k-points changes the quadrupole splitting by 0.03 mm/s.", "At Ir3 the calculation gives a contact hyperfine field of zero.", "At Ir4, a coarser mesh of k-points changes the quadrupole splitting by 0.03 mm/s.", "At Ir4 the calculation gives a contact hyperfine field of size 0.0 to 0.3 T.", "By Löwdin's projections in the DFT code, Ir1's d orbitals hold 7.94 electrons, and dxy + dx²−y² − (dxz + dyz)/2 − dz² is +0.01, with z along the axis of Vzz; Ir2's d orbitals hold 7.89 electrons, and dxy + dx²−y² − (dxz + dyz)/2 − dz² is −0.03, with z along the axis of Vzz; Ir4's d orbitals hold 7.88 electrons, and dxy + dx²−y² − (dxz + dyz)/2 − dz² is +0.01, with z along the axis of Vzz. These counts move charge from anions to cations, so they compare only between sites with like neighbours, and to about 0.03 electron. A positive imbalance makes Vzz more positive, but uneven p orbitals, which aren't counted, often outweigh it.", "The isomer shift is against Ir metal, from the density at the nucleus by a straight line that is fitted to the measured shifts of 7 sites. So few sites make the known error itself unsure, and five of them are complex ions, which we calculated in salts of our own choice.", "The remaining notes are on the crystal's structure and ground state.", "Only some starts reach its moments, and DFT often gives such a metal moments that the real one lacks, so this one's may not be real."]}, "run_times": {"this_property": ["r²SCAN single point with electric field gradients (24 atoms, 528 k-points, spin-polarised): 2.8 min on 16 vCPUs (Intel Xeon).", "r²SCAN single point with electric field gradients on a coarser k-mesh as a check (24 atoms, 320 k-points, spin-polarised): 3.1 min on 16 vCPUs (Intel Xeon).", "r²SCAN single point (24 atoms, 320 k-points, spin-polarised): 96 s on 16 vCPUs (Intel Xeon).", "Together these used 2.0 vCPU-hours."]}}